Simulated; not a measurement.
{"material": "amorphous SiO₂/largely crystalline HfO₂ with an oxide layer of 50% Ga and 50% Nb", "family": "dipole layers between amorphous silica and largely crystalline hafnia", "design": {"dopant": "Ga", "codopant": "Nb", "share": 50}, "added_cations_1e14_per_cm2": {"Ga": 3.63, "Nb": 3.63}, "method": "Learned potentials made this structure. NEP89 quenched the two films, and PET-MAD relaxed them, and then, with every mass set to 25 u, melted the middle of the stack at 5000 K, held it at 3200 K for 4.5 ps, cooled it to 1400 K in 9 ps and then to 100 K, and relaxed it. r²SCAN at 500 eV (PAW, Γ point, dipole correction) then relaxed it for up to 12 steps, towards 0.12 eV/Å. Atoms tagged 0 stayed where the potentials put them, and those tagged 2 moved as one body. The undoped stacks' and crystalline oxides' values were calculated beforehand in the DFT code, with the same PAW files. A threshold shift is the vacuum step of a blank, which is the same stack with a layer of HfO₂, less this stack's.", "check_against_measurements": "This method missed its check: for six elements, differences between mean shifts were 0.32 V off, where 0.25 was allowed and predicting no change gives 0.44. That supports a large change's direction, and not its size. The other quantities are unchecked. No measured shift was compared for Ga. No measured shift was compared for Nb.", "limits": "There is no silicon channel, gate metal or fixed charge, and the layer was put at the interface by hand. The potentials have no explicit long-range electrostatics. PET-MAD's energies favour large dipoles more than r²SCAN's do, so it probably exaggerates differences between layers. The slab's free faces can set its gap. The melt's height is fixed by an assumed volume for each oxide, which the added thickness mostly repeats.", "note": "This is one small glass. Its step scatters from glass to glass by 0.6 to 1.2 V, depending on the layer, so only the mean of many is a prediction. A state's shares are as the DFT code divides it among the atoms, and another division would give other shares.", "zero_of_the_shifts": "The blank only adds HfO₂ to HfO₂, which should shift nothing, yet its vacuum step lies 0.26 ± 0.05 V from that of the stack with no layer, for an unknown cause. So the zero of these shifts is unsure by about that much, and those from the blank were mostly more negative than the measured ones. This layer's mean shift is negative from the blank and positive from the stack with no layer, so the calculation doesn't show which way it moves a threshold.", "threshold_shift_of_all_cells_V": {"mean": -0.053, "standard_error": 0.07, "cells": 127, "mean_from_the_stack_with_no_layer": 0.209}, "r2SCAN": {"vacuum_step_hafnia_less_silica_eV": -1.88, "slab_gap_eV": 3.084, "highest_filled_state_shares": {"O": 0.95, "Si": 0.05, "Hf": 0.0, "Ga": 0.0, "Nb": 0.0}, "lowest_empty_state_shares": {"O": 0.31, "Si": 0.0, "Hf": 0.04, "Ga": 0.01, "Nb": 0.63}, "threshold_shift_V": 0.36, "largest_force_left_eV_per_angstrom": 0.101, "dopants": {"Ga": {"effective_coordination_number": 4.17, "oxygen_bond_angstrom": 1.863, "share_of_its_oxygens_on_Si": 0.25, "share_of_its_oxygens_on_Hf": 0.56}, "Nb": {"effective_coordination_number": 4.09, "oxygen_bond_angstrom": 1.881, "share_of_its_oxygens_on_Si": 0.14, "share_of_its_oxygens_on_Hf": 0.43}}, "Si_O_Si_bridges": 46, "oxygens_on_one_Si": 5, "O_O_bonds": 0}, "structure_from_the_learned_potentials": {"cell_angstrom": [10.5, 10.5, 29.0], "elements": "O Si O Si O O O Si O O Si Si O O Si Si O Si O Si O O O O O O Si O O Si Si O Si O O O O O O O O O Si O Si Si Si Si O O O O O O O O Si Si O O O O Si Si O O Si O O O O Si O O Hf O Hf O O O O O O O Hf Hf O Hf O O O O O O O O O O O Hf O Hf O O O Hf Hf O Hf O Hf O O O O Hf O O O O O Hf Hf Hf O Hf O Hf O O O O O Hf Hf O Hf Hf Hf O Hf O Hf O Ga O O O O O Nb O Nb Ga O O O O Nb O Ga O Nb O O Ga O O", "tags": "100110101110011100010110001110011100100000011001011110001000101100111110121121111111111222122111222222212111222122212121222111112221211222211122111111111111111111111111", "positions_angstrom": [[5.832, 2.336, 9.385], [8.084, 5.656, 6.438], [2.458, 1.23, 7.634], [1.283, 2.217, 10.93], [4.088, 6.062, 9.71], [4.621, 7.228, 5.343], [2.155, 2.961, 9.762], [8.967, 0.831, 7.022], [4.158, 6.632, 11.997], [5.845, 7.684, 10.082], [2.293, 3.806, 13.026], [7.81, 8.662, 6.64], [7.625, 8.585, 8.273], [8.522, 7.222, 10.37], [2.551, 6.518, 11.848], [6.432, 8.987, 9.331], [8.011, 5.58, 8.067], [2.859, 3.557, 5.605], [8.404, 7.239, 6.111], [7.326, 5.373, 13.184], [5.014, 1.647, 7.081], [5.301, 2.697, 11.886], [10.339, 2.82, 11.377], [6.356, 9.006, 6.008], [0.539, 3.223, 7.803], [4.599, 8.04, 7.807], [6.219, 3.216, 10.656], [9.224, 4.74, 10.135], [6.532, 6.397, 12.256], [5.016, 5.669, 5.757], [3.93, 6.607, 8.233], [7.263, 9.652, 10.567], [1.252, 7.381, 9.084], [2.115, 4.947, 11.869], [9.648, 1.973, 6.074], [4.716, 5.544, 7.335], [1.096, 0.733, 10.338], [10.43, 6.488, 8.791], [6.643, 5.344, 5.673], [5.637, 10.237, 8.596], [2.336, 6.854, 7.991], [2.965, 3.714, 7.217], [6.07, 1.26, 8.228], [7.74, 2.81, 11.061], [5.321, 6.308, 10.856], [10.417, 3.417, 6.284], [4.815, 8.59, 6.277], [8.479, 8.695, 11.06], [9.85, 0.458, 8.317], [9.794, 9.534, 10.722], [5.134, 0.255, 16.874], [2.128, 2.355, 12.313], [1.765, 7.225, 10.623], [3.967, 4.629, 5.01], [7.546, 1.38, 7.581], [0.984, 8.976, 8.882], [5.13, 3.065, 13.425], [3.644, 0.997, 6.492], [3.87, 9.921, 6.062], [9.304, 4.615, 6.053], [3.791, 3.916, 13.645], [1.226, 3.705, 5.302], [8.971, 6.073, 9.306], [9.027, 3.735, 11.335], [8.76, 9.914, 6.235], [3.258, 1.998, 5.246], [0.155, 10.201, 9.52], [5.293, 1.842, 14.412], [6.043, 4.808, 10.51], [8.285, 8.479, 12.67], [6.398, 4.149, 13.915], [2.073, 2.758, 8.169], [10.143, 0.278, 15.642], [3.236, 9.129, 22.168], [8.282, 3.978, 18.682], [8.553, 7.765, 20.309], [1.484, 8.015, 22.453], [3.19, 4.97, 18.312], [1.272, 7.668, 20.266], [2.818, 10.376, 18.167], [9.438, 7.058, 17.997], [10.234, 4.552, 18.414], [5.041, 2.489, 20.342], [3.328, 2.493, 18.46], [3.342, 1.093, 19.876], [3.228, 6.399, 19.844], [5.134, 0.021, 19.662], [10.235, 0.102, 23.556], [8.483, 4.199, 23.982], [4.982, 4.199, 23.99], [2.62, 1.732, 15.864], [8.486, 1.393, 23.931], [1.486, 9.453, 23.98], [4.921, 7.747, 20.351], [5.177, 3.44, 16.565], [0.542, 1.83, 18.056], [10.234, 9.129, 22.167], [8.483, 9.451, 23.982], [4.984, 6.642, 23.933], [3.236, 5.349, 23.558], [10.231, 1.352, 21.972], [3.236, 0.098, 23.559], [1.481, 6.643, 23.925], [8.663, 2.498, 20.163], [1.48, 1.395, 23.929], [10.392, 0.973, 19.839], [10.198, 6.197, 19.898], [1.595, 10.471, 20.362], [6.734, 0.1, 23.558], [3.237, 3.879, 22.167], [8.482, 2.764, 22.456], [8.522, 10.453, 20.009], [6.73, 3.88, 22.169], [3.236, 1.352, 21.976], [4.985, 9.45, 23.986], [1.595, 3.692, 18.711], [6.729, 6.603, 21.976], [3.127, 7.928, 18.488], [6.732, 9.131, 22.166], [1.465, 2.501, 20.339], [10.234, 6.601, 21.972], [8.483, 8.014, 22.456], [6.733, 5.348, 23.56], [1.452, 0.472, 16.648], [8.39, 5.26, 20.179], [8.577, 8.936, 18.617], [6.656, 8.213, 18.491], [4.801, 9.199, 18.032], [1.487, 4.201, 23.982], [3.235, 6.602, 21.975], [4.988, 1.393, 23.935], [4.926, 5.263, 20.156], [8.486, 6.64, 23.926], [4.95, 3.845, 18.669], [6.574, 6.595, 19.876], [10.235, 3.877, 22.167], [4.984, 8.012, 22.457], [1.486, 2.763, 22.455], [10.235, 5.349, 23.555], [1.473, 5.189, 20.13], [6.832, 1.189, 19.855], [7.878, 0.104, 17.586], [4.983, 2.762, 22.459], [6.733, 1.354, 21.975], [6.802, 3.63, 15.773], [2.416, 9.349, 15.581], [5.224, 8.392, 13.798], [8.19, 4.706, 16.488], [1.27, 4.212, 14.205], [2.876, 6.452, 15.644], [8.862, 6.512, 16.221], [6.613, 5.187, 18.377], [3.593, 8.038, 15.057], [4.44, 1.717, 16.046], [7.628, 6.349, 14.48], [8.093, 8.241, 15.924], [7.971, 2.24, 15.619], [10.399, 6.499, 15.333], [8.319, 0.472, 15.825], [4.894, 8.056, 16.332], [1.71, 9.049, 19.1], [6.763, 2.596, 18.446], [7.036, 8.328, 14.062], [2.074, 7.187, 13.29], [0.063, 9.686, 18.376], [1.471, 5.956, 14.577], [7.27, 10.154, 14.475], [8.669, 4.626, 12.682]]}, "structure_after_r2SCAN": {"cell_angstrom": [10.5, 10.5, 29.0], "elements": "O Si O Si O O O Si O O Si Si O O Si Si O Si O Si O O O O O O Si O O Si Si O Si O O O O O O O O O Si O Si Si Si Si O O O O O O O O Si Si O O O O Si Si O O Si O O O O Si O O Hf O Hf O O O O O O O Hf Hf O Hf O O O O O O O O O O O Hf O Hf O O O Hf Hf O Hf O Hf O O O O Hf O O O O O Hf Hf Hf O Hf O Hf O O O O O Hf Hf O Hf Hf Hf O Hf O Hf O Ga O O O O O Nb O Nb Ga O O O O Nb O Ga O Nb O O Ga O O", "tags": "100110101110011100010110001110011100100000011001011110001000101100111110121121111111111222122111222222212111222122212121222111112221211222211122111111111111111111111111", "positions_angstrom": [[5.824, 2.327, 9.399], [8.084, 5.656, 6.438], [2.458, 1.23, 7.634], [1.285, 2.211, 10.93], [4.104, 6.056, 9.705], [4.621, 7.228, 5.343], [2.156, 2.956, 9.764], [8.967, 0.831, 7.022], [4.149, 6.642, 11.996], [5.854, 7.686, 10.102], [2.303, 3.791, 13.028], [7.81, 8.662, 6.64], [7.625, 8.585, 8.273], [8.514, 7.205, 10.368], [2.546, 6.515, 11.852], [6.43, 8.987, 9.332], [8.011, 5.58, 8.067], [2.859, 3.557, 5.605], [8.404, 7.239, 6.111], [7.328, 5.353, 13.204], [5.014, 1.647, 7.081], [5.324, 2.67, 11.929], [10.348, 2.823, 11.388], [6.356, 9.006, 6.008], [0.539, 3.223, 7.803], [4.599, 8.04, 7.807], [6.213, 3.196, 10.679], [9.222, 4.726, 10.13], [6.525, 6.395, 12.302], [5.016, 5.669, 5.757], [3.93, 6.607, 8.233], [7.266, 9.644, 10.572], [1.25, 7.382, 9.082], [2.136, 4.935, 11.876], [9.648, 1.973, 6.074], [4.716, 5.544, 7.335], [1.086, 0.73, 10.342], [10.43, 6.488, 8.791], [6.643, 5.344, 5.673], [5.637, 10.237, 8.596], [2.336, 6.854, 7.991], [2.965, 3.714, 7.217], [6.07, 1.26, 8.228], [7.743, 2.793, 11.057], [5.319, 6.308, 10.867], [10.417, 3.417, 6.284], [4.815, 8.59, 6.277], [8.482, 8.68, 11.051], [9.85, 0.458, 8.317], [9.794, 9.523, 10.712], [5.171, 0.25, 16.924], [2.134, 2.341, 12.314], [1.759, 7.216, 10.625], [3.967, 4.629, 5.01], [7.546, 1.38, 7.581], [0.984, 8.976, 8.882], [5.142, 3.048, 13.465], [3.644, 0.997, 6.492], [3.87, 9.921, 6.062], [9.304, 4.615, 6.053], [3.798, 3.897, 13.663], [1.226, 3.705, 5.302], [8.974, 6.061, 9.304], [9.025, 3.722, 11.329], [8.76, 9.914, 6.235], [3.258, 1.998, 5.246], [0.152, 10.199, 9.514], [5.297, 1.841, 14.473], [6.035, 4.792, 10.568], [8.307, 8.45, 12.661], [6.409, 4.132, 13.952], [2.073, 2.758, 8.169], [10.182, 0.251, 15.723], [3.329, 9.158, 22.249], [8.366, 3.998, 18.762], [8.655, 7.797, 20.385], [1.577, 8.044, 22.534], [3.272, 4.992, 18.401], [1.35, 7.692, 20.351], [2.877, 10.396, 18.248], [9.474, 7.064, 18.043], [10.313, 4.573, 18.491], [5.122, 2.523, 20.417], [3.414, 2.508, 18.528], [3.418, 1.122, 19.95], [3.311, 6.413, 19.932], [5.215, 0.057, 19.715], [10.328, 0.131, 23.637], [8.576, 4.229, 24.063], [5.075, 4.228, 24.071], [2.64, 1.737, 15.948], [8.579, 1.423, 24.012], [1.579, 9.483, 24.061], [5.016, 7.771, 20.443], [5.244, 3.432, 16.64], [0.616, 1.839, 18.16], [10.326, 9.159, 22.248], [8.576, 9.481, 24.063], [5.077, 6.671, 24.014], [3.328, 5.378, 23.639], [10.324, 1.381, 22.052], [3.329, 0.128, 23.64], [1.574, 6.672, 24.006], [8.739, 2.531, 20.257], [1.573, 1.424, 24.01], [10.471, 0.986, 19.934], [10.276, 6.224, 19.976], [1.678, 10.492, 20.454], [6.827, 0.129, 23.639], [3.33, 3.909, 22.248], [8.575, 2.793, 22.537], [8.583, 10.488, 20.061], [6.823, 3.91, 22.25], [3.329, 1.382, 22.057], [5.078, 9.48, 24.066], [1.672, 3.713, 18.792], [6.822, 6.632, 22.057], [3.216, 7.956, 18.602], [6.825, 9.16, 22.247], [1.56, 2.529, 20.421], [10.327, 6.631, 22.053], [8.576, 8.044, 22.537], [6.826, 5.378, 23.641], [1.491, 0.46, 16.731], [8.479, 5.287, 20.258], [8.648, 8.956, 18.689], [6.734, 8.22, 18.569], [4.87, 9.209, 18.094], [1.58, 4.23, 24.063], [3.328, 6.632, 22.056], [5.08, 1.422, 24.016], [5.013, 5.289, 20.224], [8.578, 6.67, 24.007], [5.031, 3.869, 18.734], [6.661, 6.618, 19.955], [10.328, 3.907, 22.248], [5.077, 8.042, 22.538], [1.579, 2.793, 22.536], [10.328, 5.378, 23.636], [1.552, 5.21, 20.21], [6.903, 1.22, 19.936], [7.923, 0.06, 17.601], [5.076, 2.792, 22.54], [6.826, 1.384, 22.056], [6.856, 3.597, 15.813], [2.439, 9.323, 15.68], [5.237, 8.33, 13.896], [8.214, 4.693, 16.534], [1.267, 4.194, 14.197], [2.843, 6.421, 15.672], [8.874, 6.507, 16.275], [6.703, 5.209, 18.463], [3.604, 8.007, 15.143], [4.462, 1.719, 16.117], [7.669, 6.313, 14.499], [8.089, 8.209, 15.928], [7.994, 2.183, 15.643], [10.413, 6.496, 15.385], [8.352, 0.416, 15.835], [4.881, 8.003, 16.441], [1.788, 9.071, 19.191], [6.859, 2.606, 18.513], [7.06, 8.276, 14.056], [2.057, 7.168, 13.298], [0.136, 9.691, 18.474], [1.456, 5.944, 14.565], [7.302, 10.102, 14.474], [8.662, 4.61, 12.676]]}, "run_times": ["melt and quench of 2 cells with the learned potential PET-MAD, 64 runs (168 atoms): 3,096 to 5,842 s each on 4 vCPUs (AMD EPYC, Intel Xeon).", "r²SCAN relaxation, 127 runs (168 atoms): 116 to 860 s each on 16 vCPUs (AMD EPYC, Intel Xeon).", "HSE06 single point, 4 runs (168 atoms): 423 to 811 s each on 16 vCPUs (AMD EPYC, Intel Xeon)."]}